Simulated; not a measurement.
{"formula": "RbCaF3", "space_group": "Pm-3m", "property": "band gap under pressure", "method": {"name": "r²SCAN, from cells of slightly less and more volume with the shape and atoms relaxed, at 0 K", "program": "dft", "known_error": "In our tests of r²SCAN on nine mostly stiff crystals without moments, the gap's dE/d ln V was on average 1.0 eV from the measured one and its dE/dP 7 meV per GPa, though a soft crystal's error per GPa can be many times that."}, "notes": ["The remaining notes are on the crystal's structure and ground state.", "The gap of a halide in r²SCAN is typically 25 to 35% too narrow, by our tests."], "structure": {"cell": {"a": 4.45}, "sites": [["Rb", "1a", 0, 0, 0], ["Ca", "1b", 0.5, 0.5, 0.5], ["F", "3c", 0, 0.5, 0.5]], "relaxed_in": "r²SCAN", "starting_structure": "a measured one from the Crystallography Open Database"}, "values": {"gap_slope_with_pressure_meV_per_GPa": 102, "gap_slope_with_log_volume_eV": -5.59, "least_direct_gap_slope_with_log_volume_eV": -5.05, "hydrostatic_bulk_modulus_GPa": 55.1}, "measured": ["Measured: bulk modulus 50.33 GPa (cubic perovskite, 298 K, adiabatic, from single-crystal elastic constants, ultrasonic pulse).", "Measured: bulk modulus 50 GPa (295 K, high-pressure neutron powder diffraction).", "Measured: bulk modulus 50.33 GPa (perovskite, 298 K, adiabatic, ultrasonic pulse)."], "ground_state": {"method": "r²SCAN", "program": "dft", "energy_above_hull_meV_per_atom": 0, "band_gap_eV": 7.44, "magnetic_order": "none"}, "notes_on_the_results": {"notes": ["With 2% less and more volume (steps of 0.02 in ln V), and the shape and atoms relaxed, the pressure changes by +1.15 and −1.05 GPa, which is a bulk modulus of 55.1 GPa.", "The r²SCAN gap changes by +113 meV when squeezed and by −110 meV when stretched, so dE/d ln V is −5.59 eV and dE/dP is 101.5 meV per GPa.", "The least direct gap changes by +102 meV when squeezed and by −100 meV when stretched, so its dE/d ln V is −5.05 eV and its dE/dP is 91.8 meV per GPa."]}, "run_times": {"this_property": ["r²SCAN relaxation in a fixed cell, 3 runs (5 atoms, 500 k-points, 1 step): 4 to 7 s each on 4 vCPUs (AMD EPYC), summing to 17 s.", "r²SCAN single point with band energies, 3 runs (5 atoms, 5×5×5 k-mesh, bands at 20 k-points): 5 to 7 s each on 4 vCPUs (AMD EPYC), summing to 18 s.", "Together these used 2.3 vCPU-minutes."]}}